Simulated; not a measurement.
{"formula": "LaFe2GeP", "space_group": "I4mm", "property": "Bader charges", "method": {"name": "r²SCAN, with Bader's analysis of the density", "program": "our DFT code", "known_error": "In our tests on over 100 crystals, our DFT code's and VASP's mean charges of an element differed by 0.01 e in the median, and by about 0.3 e at most, in perchlorates, where our DFT code's match a calculation with all the electrons."}, "notes": ["A Bader charge is not an oxidation state: in a salt it's usually smaller, and in an alloy it also counts how the atoms share the space.", "Our own script averages the atoms' charges, and gives any maximum of the density on a bond between two like atoms of a non-metal or metalloid to those atoms.", "Electrons between the atoms, as in an electride, count as an atom's unless the density has a maximum there.", "The remaining notes are on the crystal's structure and ground state.", "r²SCAN puts the magnetic metals Cr, Fe and Co too low in energy beside many of their compounds, so one that has been made can seem unstable, most of all where that element is among its competing phases.", "r²SCAN can give a metal moments that are too large, or that the real one lacks, and can choose the wrong order."], "caution": "The crystal's structure or ground state is in some doubt; see the notes after the results.", "values": {"mean_charges_e": {"La": 1.51, "Fe": 0.26, "Ge": -0.84, "P": -1.18}, "mean_basin_volumes_Å3": {"La": 21.1, "Fe": 12.7, "Ge": 20.5, "P": 19.6}}, "structure": {"cell": {"a": 4.027, "c": 10.695}, "sites": [["La", "2a", 0, 0, 0], ["Fe", "4b", 0, 0.5, 0.2374], ["Ge", "2a", 0, 0, 0.3619], ["P", "2a", 0, 0, 0.6341]], "relaxed_in": "r²SCAN", "starting_structure": "a calculated one, made by putting other elements into a structure from the Materials Project or the Crystallography Open Database and relaxing it with the learned potential PET-OMat"}, "ground_state": {"method": "r²SCAN", "program": "our DFT code", "energy_above_hull_meV_per_atom": 110, "magnetic_order": "antiferromagnetic"}, "notes_on_the_results": {"notes": ["The remaining notes are on the crystal's structure and ground state.", "In its magnetic order, a distortion strains the crystal by up to 1.4%, which is averaged out in the structure that is given."]}, "run_times": {"this_property": ["Our DFT code, r²SCAN single point with Bader charges (10 atoms, 560 k-points, spin-polarised): 58 s on 16 vCPUs (AMD EPYC)."]}}